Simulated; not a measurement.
{"formula": "MgFeSnF6", "space_group": "C2", "property": "relaxed structure and formation energy", "method": {"name": "r²SCAN+U (U = 2.5 eV on Fe)", "program": "dft", "known_error": "On oxides and halides with a U in our tests, it missed measured formation enthalpies by 0.03 eV per atom and volumes by 1% on average. Its competing phases and elements may have used any of our builds. Put on one zero, their energies agreed within 0.13 meV per atom in nine of ten, but about one magnetic run in fifty ended in another state."}, "notes": ["A learned potential took the relaxation's first steps, and DFT finished it. No distortion of lower symmetry was looked for, except any that an order of spins or orbitals brings, so the crystal may be unstable against one.", "The values with spin–orbit coupling rest on a further run, with no atom moved and the spins started along c. All the others leave it out.", "The hull is built from a list of measured and predicted phases of these elements, in the same method. Most of those were relaxed by a learned potential and then loosely by DFT, which in a few left the potential's cell as it was.", "The energies of the metals with a U, and of O₂, F₂ and Cl₂, each have a shift that is fitted to measured formation enthalpies.", "In our tests on fluorides of Cr and Co, the method favoured the metal's higher valence by about 0.2 eV per metal atom, which bears on the energy above the hull.", "A label such as F1 counts that element's sites, in the structure's order.", "Through its 6 F, Mg shares edges with 3 Fe, and corners with 6 Sn. Through its 6 F, Fe shares edges with 3 Mg, and corners with 6 Sn. Through its 6 F, Sn shares corners with 6 Mg and 6 Fe.", "The formation energy is relative to hcp Mg, Fe's fitted energy, grey Sn and F₂'s fitted energy.", "Our list of phases has no other structure of this formula, so none was compared.", "In our tests on five chlorides and bromides, the gap in r²SCAN with a U was up to 1.5 eV too narrow. We have tested no fluoride, whose gap may be several eV too narrow.", "r²SCAN+U can choose the wrong magnetic order, or give one to a crystal that really has none."], "caution": "Some of these results are doubtful; see the notes after them.", "values": {"formation_energy_eV_per_atom": -2.866, "energy_above_hull_meV_per_atom": 69, "band_gap_eV": 3.17, "gap_is_direct": false, "least_direct_gap_eV": 3.34, "density_g_per_cm3": 4.08, "volume_Å3_per_atom": 14.15, "magnetic_order": "ferromagnetic", "kind_of_order_is_decided_in_this_method": false, "net_moment_μB_per_formula_unit": 4.0, "formation_energy_with_spin_orbit_eV_per_atom": -2.862, "band_gap_with_spin_orbit_eV": 3.13, "dimensions_of_bonding": 3, "is_polar": true, "nearest_neighbours_Å": {"Fe–F": 1.98, "Mg–F": 1.98, "Sn–F": 2.28}, "neighbours": {"Mg": "6 F (4 at 1.98 and 2 at 2.02 Å) [MgF₆ octahedron, angles 82 to 94°]", "Fe": "6 F (2 at 1.98, 2 at 2.11 and 2 at 2.17 Å) [FeF₆ octahedron, angles 77 to 98°]", "Sn": "6 F (2 at 2.28, 2 at 2.41 and 2 at 2.61 Å) [SnF₆ octahedron, uneven bonds, angles 86 to 94°]", "F1": "1 Mg at 1.98 Å, 1 Fe at 2.11 Å and 1 Sn at 2.41 Å", "F2": "1 Mg at 1.98 Å, 1 Fe at 1.98 Å and 1 Sn at 2.61 Å", "F3": "1 Mg at 2.02 Å, 1 Fe at 2.17 Å and 1 Sn at 2.28 Å"}, "shortest_distances_of_other_pairs_Å": {"Mg–Fe": 3.11, "Mg–Sn": 3.92, "Fe–Sn": 4.0}, "lowest_mixture_of_other_formulas": [{"formula": "FeF2", "space_group": "P4_2/mnm", "share_of_atoms": 0.333, "formation_energy_eV_per_atom": -2.537, "structure_is_from": "the Materials Project"}, {"formula": "MgF2", "space_group": "P4_2/mnm", "share_of_atoms": 0.333, "formation_energy_eV_per_atom": -3.849, "structure_is_from": "the Materials Project"}, {"formula": "SnF2", "space_group": "Pbcn", "share_of_atoms": 0.333, "formation_energy_eV_per_atom": -2.42, "structure_is_from": "our own calculations"}], "energy_above_that_mixture_meV_per_atom": 69}, "structure": {"cell": {"a": 5.291, "b": 9.518, "c": 5.058, "beta": 90.66}, "sites": [["Mg", "2a", 0, 0, 0], ["Fe", "2a", 0, 0.6723, 0], ["Sn", "2b", 0, 0.3463, 0.5], ["F", "4c", 0.1392, 0.8454, 0.7853], ["F", "4c", 0.1816, 0.1454, 0.798], ["F", "4c", 0.1842, 0.5092, 0.7716]], "relaxed_in": "r²SCAN+U (U = 2.5 eV on Fe)", "before_relaxation": {"source": "a calculated one from the Alexandria database", "space_group": "C2", "cell": {"a": 5.401, "b": 9.525, "c": 5.123, "beta": 90.32}, "sites": [["Mg", "2a", 0, 0, 0], ["Fe", "2a", 0, 0.6701, 0], ["Sn", "2b", 0, 0.3411, 0.5], ["F", "4c", 0.1407, 0.843, 0.7844], ["F", "4c", 0.1792, 0.1493, 0.7943], ["F", "4c", 0.1877, 0.5098, 0.7773]]}}, "notes_on_the_results": {"notes": ["Another state ties with parallel spins, which are shown by convention.", "The lowest orders that were compared lie within 1 meV per magnetic atom of each other, so in this method the crystal would order only below about 10 K, if at all, unless other pairs of spins couple more strongly.", "The SnF₂ in the mixture lies 4 meV per atom below a measured form, which is in space group C2/c (COD 1523455).", "The magnetic order is undecided, since the lowest states are too close to rank with confidence.", "The gap depends on the order: in r²SCAN+U and on the same k-points, another state, with opposed spins and no net moment, has a gap that is 0.09 eV wider.", "Occupations of the d shells' natural orbitals, out of 1 for each spin, with U = 2.5 eV on Fe: Fe, majority 1.00 × 4, 0.99 and minority 0.99, 0.10, 0.06, 0.03 × 2.", "The electrons with a U may settle in several states, and this is the lowest that a search found in this cell.", "The band gap runs from the top of the valence bands at the zone-boundary point k = (0, 1, 0) in the minority spin to the bottom of the conduction bands at the zone-boundary point k = (0, 0, 0.5) in the other. The least direct gap within one spin lies at the zone-boundary point k = (0, 0, 0.5). Here k is in the reciprocal axes of the conventional cell."]}, "run_times": {"relaxation_and_ground_state": ["The learned potential PET-OMat, first guess at the structure, which DFT may not use (9 atoms): 6 s on 4 vCPUs (AMD EPYC).", "r²SCAN+U single point, 16 runs: from 10 s (9 atoms, 81 k-points, light settings) to 26 s (18 atoms, 48 k-points, spin-polarised, light settings) on 4 vCPUs (AMD EPYC), summing to 4.7 min.", "r²SCAN+U single point, 3 runs (spin-polarised, light settings): from 10 s (18 atoms, 48 k-points) to 14 s (36 atoms, 24 k-points) on 16 vCPUs (AMD EPYC), summing to 36 s.", "r²SCAN+U search for the lowest filling of the orbitals, 2 runs (9 atoms, 3×3×3 k-mesh, spin-polarised, light settings): 16 to 35 s each on 4 vCPUs (AMD EPYC).", "r²SCAN+U relaxation, 4 runs (spin-polarised): from 20 s (9 atoms, 72 k-points, 9 steps) to 32 s (18 atoms, 160 k-points, 2 steps) on 16 vCPUs (AMD EPYC), summing to 96 s.", "r²SCAN+U single point with band energies, 2 runs (9 atoms, 320 k-points, spin-polarised): 20 s (bands at 21 k-points) and 30 s (bands at 151 k-points) on 16 vCPUs (AMD EPYC).", "r²SCAN+U single point with band energies (9 atoms, 48 k-points, bands at 16 k-points, spin-polarised): 18 s on 4 vCPUs (AMD EPYC).", "r²SCAN+U+SOC single point with band energies (9 atoms, 48 k-points, bands at 16 k-points): 36 s on 16 vCPUs (AMD EPYC).", "Together these used 82 vCPU-minutes."]}}